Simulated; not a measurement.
{"material": "amorphous SiO₂/largely crystalline HfO₂ with an oxide layer of 75% Ta and 25% Pm", "family": "dipole layers between amorphous silica and largely crystalline hafnia", "design": {"dopant": "Pm", "codopant": "Ta", "share": 75}, "added_cations_1e14_per_cm2": {"Pm": 1.81, "Ta": 5.44}, "method": "Learned potentials made this structure. NEP89 quenched the two films, and PET-MAD relaxed them, and then, with every mass set to 25 u, melted the middle of the stack at 5000 K, held it at 3200 K for 4.5 ps, cooled it to 1400 K in 9 ps and then to 100 K, and relaxed it. r²SCAN in our DFT code at 500 eV (PAW, Γ point, dipole correction) then relaxed it for up to 12 steps, towards 0.12 eV/Å. Atoms tagged 0 stayed where the potentials put them, and those tagged 2 moved as one body. The undoped stacks' and crystalline oxides' values were calculated beforehand in our DFT code, with the same PAW files. A threshold shift is the vacuum step of a blank, which is the same stack with a layer of HfO₂, less this stack's. The learned potential is poor for open 4f shells, so it melted La in place of Pm, and only the DFT relaxation tells the two apart. There Pm is trivalent, with its 4f electrons held in the core, so their levels are left out of the gap.", "check_against_measurements": "This method missed its check: for six elements, differences between mean shifts were 0.32 V off, where 0.25 was allowed and predicting no change gives 0.44. That supports a large change's direction, and not its size. The other quantities are unchecked. No measured shift was compared for Pm.", "limits": "There is no silicon channel, gate metal or fixed charge, and the layer was put at the interface by hand. The potentials have no explicit long-range electrostatics. PET-MAD's energies favour large dipoles more than r²SCAN's do, so it probably exaggerates differences between layers. The slab's free faces can set its gap. The melt's height is fixed by an assumed volume for each oxide, which the added thickness mostly repeats.", "note": "This is one small glass. Its step scatters from glass to glass by 0.6 to 1.2 V, depending on the layer, so only the mean of many is a prediction. A state's shares are as our DFT code divides it among the atoms, and another division would give other shares.", "caution": "Some of these results are doubtful; see the notes after them.", "zero_of_the_shifts": "The blank only adds HfO₂ to HfO₂, which should shift nothing, yet its vacuum step lies 0.26 ± 0.05 V from that of the stack with no layer, for an unknown cause. So the zero of these shifts is unsure by about that much, and those from the blank were mostly more negative than the measured ones. This layer's mean shift is negative from the blank and positive from the stack with no layer, so the calculation doesn't show which way it moves a threshold.", "threshold_shift_of_all_cells_V": {"mean": -0.23, "standard_error": 0.068, "cells": 128, "mean_from_the_stack_with_no_layer": 0.035}, "r2SCAN": {"vacuum_step_hafnia_less_silica_eV": -1.615, "slab_gap_eV": 4.098, "highest_filled_state_shares": {"O": 0.96, "Si": 0.0, "Hf": 0.02, "Ta": 0.01, "Pm": 0.0}, "lowest_empty_state_shares": {"O": 0.34, "Si": 0.01, "Hf": 0.01, "Ta": 0.62, "Pm": 0.02}, "threshold_shift_V": 0.32, "largest_force_left_eV_per_angstrom": 0.076, "dopants": {"Pm": {"effective_coordination_number": 5.33, "oxygen_bond_angstrom": 2.35, "share_of_its_oxygens_on_Si": 0.3, "share_of_its_oxygens_on_Hf": 0.4}, "Ta": {"effective_coordination_number": 4.95, "oxygen_bond_angstrom": 1.936, "share_of_its_oxygens_on_Si": 0.27, "share_of_its_oxygens_on_Hf": 0.57}}, "Si_O_Si_bridges": 43, "oxygens_on_one_Si": 10, "O_O_bonds": 0}, "structure_from_the_learned_potentials": {"cell_angstrom": [10.5, 10.5, 30.0], "elements": "O O Si O O O O Si O O O Si O O O Si O Si Si O O O O O O O Si O Si Si O O O Si O O Si O Si O Si O O O O Si O O Si O Si O O O O Si O O Si O O Si Si O O Si Si O Si Si O O O O Hf O O O O O O O O O Hf Hf O Hf Hf O O Hf O Hf O O O Hf O Hf Hf O O O O O O Hf Hf O O O Hf Hf O O Hf O Hf O O Hf O O O Hf O O O O Hf Hf O Hf O O O Hf O O O O Hf Hf Ta O Ta O O O O Pm O O O O O O O Ta O O O Ta Pm O Ta O Ta O", "tags": "10001001100001100100101100100110101011111001100111110011100001001111001122121112221222121112211211212121222122111212121122221221111222112111212111111111111111111111111111", "positions_angstrom": [[6.433, 9.112, 10.163], [10.329, 9.98, 5.72], [3.38, 1.358, 6.423], [6.757, 5.049, 8.617], [0.511, 9.27, 10.343], [6.169, 8.656, 5.92], [4.841, 9.188, 8.102], [3.56, 8.935, 11.884], [6.428, 3.365, 13.563], [3.032, 5.545, 5.495], [8.821, 7.913, 5.796], [7.364, 7.682, 6.463], [7.902, 3.769, 6.648], [8.466, 7.553, 10.399], [3.414, 1.907, 10.774], [0.332, 0.782, 6.538], [10.494, 8.426, 7.828], [4.269, 2.055, 9.379], [10.331, 9.633, 8.917], [9.469, 2.91, 8.644], [9.058, 4.986, 10.208], [4.723, 3.605, 9.244], [3.543, 5.463, 12.907], [5.436, 0.917, 9.53], [10.488, 4.592, 6.94], [1.016, 7.548, 5.529], [10.065, 3.763, 9.92], [3.54, 8.05, 6.157], [9.413, 3.357, 7.083], [4.879, 6.222, 12.416], [0.072, 1.755, 13.714], [0.295, 0.471, 8.142], [10.238, 8.743, 12.968], [10.304, 8.426, 6.198], [4.663, 7.848, 12.338], [1.853, 0.997, 6.103], [0.597, 8.301, 11.674], [8.37, 6.058, 12.456], [3.935, 1.379, 12.213], [8.214, 1.826, 12.329], [0.291, 1.262, 15.284], [9.912, 2.078, 6.216], [6.963, 6.157, 6.16], [6.713, 3.438, 10.878], [0.944, 4.472, 9.409], [3.625, 4.202, 6.261], [1.872, 6.428, 7.66], [2.146, 8.232, 12.092], [7.762, 8.59, 9.439], [3.83, 9.394, 10.362], [5.911, 4.507, 9.921], [7.424, 4.762, 15.87], [3.558, 1.579, 8.03], [3.666, 2.724, 5.571], [4.925, 4.336, 18.875], [5.14, 9.812, 9.532], [3.486, 10.388, 12.634], [4.324, 0.111, 5.956], [2.386, 6.914, 6.177], [5.187, 4.408, 6.628], [7.48, 7.823, 8.063], [9.155, 6.314, 11.118], [4.714, 9.126, 6.501], [2.556, 3.998, 7.484], [0.206, 6.756, 11.315], [9.566, 2.622, 12.763], [6.76, 2.508, 12.197], [3.614, 2.432, 13.411], [6.7, 4.818, 7.006], [1.29, 4.928, 7.896], [10.33, 2.978, 11.337], [8.741, 9.847, 9.188], [6.457, 5.807, 24.441], [1.207, 8.561, 22.68], [10.002, 8.378, 14.916], [1.199, 5.833, 22.489], [3.121, 1.814, 20.267], [8.795, 10.377, 18.547], [9.978, 7.276, 20.409], [4.711, 8.563, 22.669], [4.71, 0.588, 22.484], [6.458, 0.557, 24.436], [2.887, 8.88, 16.924], [2.955, 5.808, 24.435], [9.96, 9.681, 22.978], [8.205, 1.844, 24.073], [2.922, 4.698, 20.847], [8.206, 7.093, 24.071], [1.372, 0.748, 20.336], [1.672, 1.965, 15.817], [2.364, 4.968, 16.436], [4.707, 1.846, 24.067], [4.706, 3.312, 22.678], [4.68, 0.533, 20.414], [6.153, 1.846, 20.19], [9.957, 8.246, 24.505], [6.266, 7.178, 20.307], [8.106, 0.665, 20.335], [6.455, 8.248, 24.492], [4.614, 5.828, 20.298], [4.707, 7.098, 24.062], [9.917, 7.691, 17.05], [6.455, 2.998, 24.502], [8.582, 2.578, 19.911], [1.203, 3.309, 22.677], [9.954, 5.804, 24.441], [8.213, 8.558, 22.68], [9.98, 8.705, 18.933], [9.952, 4.428, 22.971], [9.954, 2.996, 24.498], [6.55, 4.706, 20.861], [9.977, 4.722, 20.749], [8.091, 6.243, 20.423], [2.954, 4.429, 22.971], [9.916, 10.147, 20.81], [2.96, 8.248, 24.492], [2.948, 8.562, 19.05], [9.96, 0.556, 24.45], [9.955, 3.736, 18.962], [2.928, 7.203, 20.6], [2.954, 2.997, 24.498], [2.96, 9.68, 22.967], [8.212, 0.582, 22.493], [4.708, 5.833, 22.485], [1.204, 9.812, 18.908], [1.205, 1.844, 24.07], [2.961, 0.556, 24.434], [2.904, 9.838, 20.836], [4.523, 3.183, 16.01], [6.564, 9.939, 20.856], [6.7, 3.402, 19.091], [6.457, 4.429, 22.972], [8.203, 3.305, 22.678], [1.204, 7.095, 24.069], [0.688, 2.196, 19.123], [8.071, 7.682, 18.798], [8.204, 5.832, 22.489], [1.293, 6.03, 20.417], [8.606, 6.77, 14.934], [4.412, 7.097, 18.615], [1.202, 0.586, 22.489], [4.196, 0.482, 15.164], [6.464, 9.681, 22.967], [8.196, 6.297, 16.927], [2.737, 0.094, 16.261], [1.335, 7.256, 18.568], [7.847, 0.51, 16.714], [0.856, 10.174, 15.373], [9.534, 1.535, 16.237], [0.925, 6.76, 15.188], [5.596, 1.359, 12.302], [2.271, 4.349, 14.241], [8.087, 5.01, 18.748], [6.614, 9.726, 17.435], [6.381, 7.095, 16.987], [3.253, 0.942, 17.777], [7.216, 2.102, 17.681], [9.162, 3.921, 13.639], [8.657, 9.649, 15.563], [7.687, 5.218, 14.056], [6.749, 1.199, 15.277], [6.014, 5.969, 13.552], [5.377, 5.679, 10.914], [6.106, 8.176, 18.477], [2.968, 3.227, 18.17], [9.978, 4.974, 17.063], [5.201, 2.113, 14.769], [4.729, 9.538, 19.057], [0.979, 6.13, 16.976], [1.237, 4.807, 18.792]]}, "structure_after_r2SCAN": {"cell_angstrom": [10.5, 10.5, 30.0], "elements": "O O Si O O O O Si O O O Si O O O Si O Si Si O O O O O O O Si O Si Si O O O Si O O Si O Si O Si O O O O Si O O Si O Si O O O O Si O O Si O O Si Si O O Si Si O Si Si O O O O Hf O O O O O O O O O Hf Hf O Hf Hf O O Hf O Hf O O O Hf O Hf Hf O O O O O O Hf Hf O O O Hf Hf O O Hf O Hf O O Hf O O O Hf O O O O Hf Hf O Hf O O O Hf O O O O Hf Hf Ta O Ta O O O O Pm O O O O O O O Ta O O O Ta Pm O Ta O Ta O", "tags": "10001001100001100100101100100110101011111001100111110011100001001111001122121112221222121112211211212121222122111212121122221221111222112111212111111111111111111111111111", "positions_angstrom": [[6.436, 9.127, 10.156], [10.329, 9.98, 5.72], [3.38, 1.358, 6.423], [6.757, 5.049, 8.617], [0.568, 9.335, 10.317], [6.169, 8.656, 5.92], [4.841, 9.188, 8.102], [3.617, 8.948, 11.881], [6.473, 3.457, 13.44], [3.032, 5.545, 5.495], [8.821, 7.913, 5.796], [7.364, 7.682, 6.463], [7.902, 3.769, 6.648], [8.434, 7.575, 10.436], [3.447, 1.863, 10.757], [0.332, 0.782, 6.538], [10.494, 8.426, 7.828], [4.289, 2.052, 9.362], [10.331, 9.633, 8.917], [9.469, 2.91, 8.644], [9.093, 5.058, 10.09], [4.723, 3.605, 9.244], [3.688, 5.466, 12.944], [5.475, 0.933, 9.488], [10.488, 4.592, 6.94], [1.016, 7.548, 5.529], [10.069, 3.792, 9.889], [3.54, 8.05, 6.157], [9.413, 3.357, 7.083], [4.97, 6.247, 12.402], [0.113, 1.725, 13.606], [0.295, 0.471, 8.142], [10.291, 8.803, 12.899], [10.304, 8.426, 6.198], [4.727, 7.865, 12.301], [1.853, 0.997, 6.103], [0.662, 8.347, 11.62], [8.581, 5.999, 12.429], [4.002, 1.364, 12.188], [8.252, 1.82, 12.294], [0.402, 1.402, 15.191], [9.912, 2.078, 6.216], [6.963, 6.157, 6.16], [6.778, 3.412, 10.787], [0.973, 4.46, 9.406], [3.625, 4.202, 6.261], [1.872, 6.428, 7.66], [2.198, 8.262, 12.068], [7.761, 8.594, 9.439], [3.854, 9.452, 10.367], [5.925, 4.501, 9.905], [7.515, 4.941, 15.864], [3.558, 1.579, 8.03], [3.666, 2.724, 5.571], [5.019, 4.552, 18.792], [5.158, 9.832, 9.516], [3.569, 10.387, 12.666], [4.324, 0.111, 5.956], [2.386, 6.914, 6.177], [5.187, 4.408, 6.628], [7.48, 7.823, 8.063], [9.235, 6.348, 11.041], [4.714, 9.126, 6.501], [2.556, 3.998, 7.484], [0.273, 6.83, 11.178], [9.59, 2.636, 12.735], [6.823, 2.528, 12.124], [3.71, 2.461, 13.347], [6.7, 4.818, 7.006], [1.29, 4.928, 7.896], [10.306, 3.047, 11.316], [8.746, 9.844, 9.191], [6.592, 6.108, 24.343], [1.342, 8.862, 22.582], [10.091, 8.541, 14.85], [1.334, 6.134, 22.391], [3.262, 2.091, 20.164], [8.948, 10.641, 18.464], [10.117, 7.557, 20.317], [4.846, 8.864, 22.571], [4.845, 0.888, 22.386], [6.593, 0.858, 24.338], [3.054, 9.135, 16.882], [3.09, 6.109, 24.337], [10.095, 9.982, 22.88], [8.341, 2.144, 23.975], [3.055, 4.964, 20.745], [8.341, 7.393, 23.973], [1.496, 1.012, 20.235], [1.789, 2.176, 15.597], [2.508, 5.171, 16.469], [4.842, 2.146, 23.969], [4.841, 3.612, 22.58], [4.823, 0.816, 20.318], [6.295, 2.13, 20.129], [10.092, 8.546, 24.407], [6.382, 7.445, 20.23], [8.244, 0.946, 20.235], [6.59, 8.549, 24.394], [4.747, 6.086, 20.202], [4.842, 7.398, 23.964], [9.996, 7.901, 17.002], [6.59, 3.299, 24.404], [8.719, 2.854, 19.816], [1.338, 3.609, 22.58], [10.089, 6.104, 24.343], [8.348, 8.858, 22.582], [10.106, 8.96, 18.823], [10.088, 4.728, 22.873], [10.089, 3.297, 24.4], [6.679, 4.987, 20.757], [10.095, 5.004, 20.662], [8.222, 6.52, 20.334], [3.089, 4.73, 22.873], [10.061, 10.447, 20.723], [3.096, 8.548, 24.394], [3.086, 8.829, 18.985], [10.096, 0.856, 24.352], [10.084, 4.009, 18.872], [3.057, 7.477, 20.531], [3.09, 3.298, 24.4], [3.095, 9.981, 22.869], [8.348, 0.883, 22.395], [4.843, 6.133, 22.387], [1.338, 10.072, 18.819], [1.34, 2.145, 23.972], [3.097, 0.857, 24.336], [3.04, 10.13, 20.742], [4.522, 3.41, 15.779], [6.705, 10.213, 20.746], [6.823, 3.663, 18.991], [6.592, 4.73, 22.874], [8.339, 3.605, 22.58], [1.339, 7.395, 23.971], [0.85, 2.488, 19.042], [8.187, 7.966, 18.752], [8.34, 6.133, 22.391], [1.416, 6.315, 20.334], [8.745, 6.899, 14.857], [4.539, 7.354, 18.54], [1.338, 0.886, 22.391], [4.373, 0.613, 15.128], [6.599, 9.981, 22.869], [8.298, 6.51, 16.849], [2.865, 0.321, 16.191], [1.474, 7.519, 18.477], [8.003, 0.738, 16.643], [0.984, 10.336, 15.354], [9.702, 1.744, 16.197], [1.106, 7.095, 15.185], [5.664, 1.375, 12.274], [2.65, 4.277, 14.409], [8.221, 5.273, 18.663], [6.751, 9.987, 17.372], [6.517, 7.36, 16.911], [3.319, 1.279, 17.664], [7.345, 2.336, 17.619], [9.163, 3.867, 13.689], [8.788, 9.863, 15.509], [7.811, 5.29, 14.028], [6.908, 1.429, 15.212], [6.176, 6.07, 13.485], [5.438, 5.675, 10.907], [6.235, 8.436, 18.406], [3.057, 3.499, 18.24], [10.124, 5.203, 16.978], [5.322, 2.234, 14.674], [4.851, 9.817, 18.964], [1.128, 6.367, 16.906], [1.362, 5.063, 18.744]]}, "notes_on_the_results": {"known_limit": "Where our DFT code holds a lanthanide's 4f shell in the core, it uses pslibrary's PAW files with an added f projector. That projector was set by agreement with VASP, so a repeat in VASP isn't wholly independent. "}, "run_times": ["melt and quench of 2 cells with the learned potential PET-MAD, 64 runs (170 atoms): 2,063 to 6,745 s each on 4 vCPUs (AMD EPYC, Intel Xeon).", "r²SCAN relaxation in our DFT code, 128 runs (170 atoms): 132 to 729 s each on 16 vCPUs (AMD EPYC, Intel Xeon).", "HSE06 single point in our DFT code, 4 runs (170 atoms): 686 to 1,830 s each on 16 vCPUs (AMD EPYC, Intel Xeon)."]}